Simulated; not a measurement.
{"material": "amorphous SiO₂/largely crystalline HfO₂ with an oxide layer of 75% Lu and 25% Ba", "family": "dipole layers between amorphous silica and largely crystalline hafnia", "design": {"dopant": "Lu", "codopant": "Ba", "share": 25}, "added_cations_1e14_per_cm2": {"Ba": 1.81, "Lu": 5.44}, "method": "Learned potentials made this structure. NEP89 quenched the two films, and PET-MAD relaxed them, and then, with every mass set to 25 u, melted the middle of the stack at 5000 K, held it at 3200 K for 4.5 ps, cooled it to 1400 K in 9 ps and then to 100 K, and relaxed it. r²SCAN at 500 eV (PAW, Γ point, dipole correction) then relaxed it for up to 12 steps, towards 0.12 eV/Å. Atoms tagged 0 stayed where the potentials put them, and those tagged 2 moved as one body. The undoped stacks' and crystalline oxides' values were calculated beforehand in the DFT code, with the same PAW files. A threshold shift is the vacuum step of a blank, which is the same stack with a layer of HfO₂, less this stack's.", "check_against_measurements": "This method missed its check: for six elements, differences between mean shifts were 0.32 V off, where 0.25 was allowed and predicting no change gives 0.44. That supports a large change's direction, and not its size. The other quantities are unchecked. No measured shift was compared for Ba. No measured shift was compared for Lu.", "limits": "There is no silicon channel, gate metal or fixed charge, and the layer was put at the interface by hand. The potentials have no explicit long-range electrostatics. PET-MAD's energies favour large dipoles more than r²SCAN's do, so it probably exaggerates differences between layers. The slab's free faces can set its gap. The melt's height is fixed by an assumed volume for each oxide, which the added thickness mostly repeats.", "note": "This is one small glass. Its step scatters from glass to glass by 0.6 to 1.2 V, depending on the layer, so only the mean of many is a prediction. A state's shares are as the DFT code divides it among the atoms, and another division would give other shares.", "zero_of_the_shifts": "The blank only adds HfO₂ to HfO₂, which should shift nothing, yet its vacuum step lies 0.26 ± 0.05 V from that of the stack with no layer, for an unknown cause. So the zero of these shifts is unsure by about that much, and those from the blank were mostly more negative than the measured ones.", "threshold_shift_of_all_cells_V": {"mean": -0.548, "standard_error": 0.073, "cells": 128, "mean_from_the_stack_with_no_layer": -0.284}, "r2SCAN": {"vacuum_step_hafnia_less_silica_eV": -0.43, "slab_gap_eV": 4.418, "highest_filled_state_shares": {"O": 0.94, "Si": 0.0, "Hf": 0.04, "Lu": 0.02, "Ba": 0.0}, "lowest_empty_state_shares": {"O": 0.65, "Si": 0.11, "Hf": 0.09, "Lu": 0.11, "Ba": 0.05}, "threshold_shift_V": -1.392, "largest_force_left_eV_per_angstrom": 0.395, "dopants": {"Ba": {"effective_coordination_number": 6.35, "oxygen_bond_angstrom": 2.808, "share_of_its_oxygens_on_Si": 0.31, "share_of_its_oxygens_on_Hf": 0.54}, "Lu": {"effective_coordination_number": 5.03, "oxygen_bond_angstrom": 2.197, "share_of_its_oxygens_on_Si": 0.35, "share_of_its_oxygens_on_Hf": 0.5}}, "Si_O_Si_bridges": 46, "oxygens_on_one_Si": 5, "O_O_bonds": 0}, "structure_from_the_learned_potentials": {"cell_angstrom": [10.5, 10.5, 29.0], "elements": "O O Si O O O O O O Si Si Si Si O O Si O Si O O O Si Si O O Si O O Si O O O O Si O Si Si O O Si O O O O O O O O Si O O O Si O O O O Si Si Si Si O Si Si O O O O O Si O O Hf O O Hf O Hf Hf O O O Hf Hf O O Hf O Hf O Hf O O O Hf O Hf O O O O O Hf O O O O O O O O O O O O O O O O Hf O O Hf Hf O O O Hf O O Hf Hf O O O Hf O O Hf Hf O Hf Hf Hf O O O O Lu Ba Lu O O Ba Lu Lu O O Lu Lu O O O", "tags": "1100100101001000111011101110101010011110011010010110010101100001001110102121212121212111222222121111122122221112111121111112112222112222122121221111111111111111111", "positions_angstrom": [[1.768, 0.784, 12.135], [4.354, 8.535, 9.865], [0.344, 5.976, 6.177], [9.718, 9.804, 5.366], [3.566, 4.534, 10.112], [4.152, 6.838, 7.864], [7.251, 0.693, 5.25], [10.404, 4.468, 11.547], [0.529, 8.757, 7.485], [6.999, 10.042, 11.349], [0.458, 9.596, 8.857], [3.5, 6.407, 6.437], [7.592, 5.131, 10.608], [6.832, 5.11, 6.728], [0.654, 3.058, 7.909], [5.507, 4.121, 6.596], [6.935, 10.262, 9.75], [9.618, 8.553, 11.207], [8.193, 5.614, 9.167], [6.113, 8.684, 7.87], [2.257, 2.134, 9.834], [5.027, 3.944, 9.7], [0.373, 5.884, 12.113], [4.323, 5.068, 5.98], [2.613, 10.251, 17.671], [1.632, 9.692, 11.656], [8.094, 3.596, 10.96], [5.189, 3.599, 8.104], [0.783, 2.076, 9.183], [5.562, 2.706, 5.724], [10.096, 7.018, 11.223], [8.28, 10.356, 7.454], [7.052, 1.018, 12.013], [6.818, 10.139, 8.137], [4.544, 0.043, 5.334], [2.879, 1.721, 11.284], [3.148, 4.704, 11.681], [3.907, 0.51, 10.81], [9.643, 9.124, 9.694], [5.759, 1.071, 5.887], [3.595, 9.379, 7.484], [7.661, 6.0, 11.962], [5.316, 2.706, 10.765], [9.48, 6.137, 7.107], [2.693, 3.141, 12.141], [8.721, 3.647, 7.458], [3.735, 7.748, 5.475], [1.608, 9.427, 10.039], [0.486, 8.895, 5.85], [10.19, 2.179, 10.372], [0.202, 9.247, 12.236], [1.92, 6.02, 6.655], [4.563, 8.34, 8.288], [9.628, 2.456, 13.035], [1.916, 9.595, 5.406], [6.023, 5.094, 10.192], [0.292, 7.362, 5.281], [4.235, 9.459, 11.171], [5.895, 2.172, 12.234], [8.717, 0.44, 5.982], [3.476, 9.358, 5.856], [0.119, 4.393, 5.699], [10.071, 3.192, 6.693], [9.543, 3.106, 11.55], [9.642, 1.796, 5.98], [0.574, 0.648, 8.481], [3.006, 8.964, 12.14], [4.642, 1.611, 13.097], [6.534, 3.292, 13.264], [8.234, 5.179, 7.595], [8.186, 9.023, 11.809], [5.866, 0.78, 7.484], [6.623, 5.907, 22.223], [9.876, 3.184, 19.367], [4.874, 7.02, 21.932], [10.066, 6.778, 18.325], [6.621, 4.534, 23.695], [4.88, 4.48, 19.561], [1.375, 3.243, 23.323], [1.333, 2.447, 18.091], [3.125, 4.534, 23.694], [6.573, 1.68, 15.611], [8.374, 8.493, 23.319], [3.256, 1.814, 17.817], [1.376, 9.748, 21.736], [1.186, 8.06, 18.629], [8.242, 4.45, 19.57], [10.209, 0.362, 20.137], [3.122, 5.907, 22.221], [3.123, 9.784, 23.695], [10.124, 0.66, 22.219], [10.124, 4.536, 23.696], [3.124, 2.093, 23.75], [6.624, 7.343, 23.748], [1.515, 9.907, 19.51], [1.375, 4.498, 21.739], [1.214, 9.068, 16.557], [10.105, 5.646, 20.058], [6.593, 3.202, 19.323], [2.879, 2.111, 15.681], [5.111, 4.864, 15.262], [8.372, 4.498, 21.74], [8.374, 3.243, 23.323], [8.36, 5.662, 17.925], [10.124, 2.095, 23.747], [3.123, 7.342, 23.746], [4.874, 1.772, 21.933], [10.124, 7.346, 23.747], [8.155, 0.642, 18.053], [8.004, 4.949, 14.987], [3.246, 3.247, 19.401], [8.372, 9.748, 21.735], [6.601, 0.062, 20.125], [8.86, 8.157, 19.073], [5.053, 0.576, 17.954], [3.121, 0.643, 20.01], [8.373, 7.022, 21.931], [3.142, 5.736, 20.075], [6.598, 5.612, 20.147], [6.608, 1.946, 17.663], [3.139, 8.596, 19.995], [4.855, 3.026, 17.288], [9.906, 1.813, 17.709], [6.623, 0.657, 22.222], [0.122, 10.32, 17.747], [4.998, 8.322, 18.284], [10.123, 9.786, 23.689], [1.375, 8.493, 23.319], [4.873, 9.745, 21.738], [1.375, 1.774, 21.932], [8.482, 9.938, 19.618], [1.313, 4.105, 19.481], [4.875, 4.496, 21.737], [6.624, 2.093, 23.748], [6.624, 9.784, 23.694], [4.874, 8.491, 23.321], [5.651, 9.324, 11.941], [8.373, 1.774, 21.931], [3.123, 0.657, 22.223], [3.264, 7.181, 18.56], [1.373, 7.023, 21.93], [4.752, 9.829, 19.573], [10.123, 5.908, 22.223], [4.875, 3.242, 23.321], [8.27, 3.049, 17.154], [4.7, 5.717, 17.986], [10.195, 2.015, 15.714], [0.131, 6.132, 13.685], [6.474, 5.72, 16.663], [2.426, 5.452, 15.439], [1.219, 1.469, 14.37], [1.371, 10.01, 14.879], [1.311, 5.426, 17.991], [4.974, 9.273, 15.869], [8.331, 2.845, 14.847], [8.948, 6.8, 14.799], [4.277, 5.165, 12.706], [2.815, 7.687, 16.529], [4.852, 2.764, 14.968], [6.214, 5.466, 13.471], [1.976, 5.822, 11.839], [6.815, 7.265, 15.227], [10.233, 7.518, 16.336]]}, "structure_after_r2SCAN": {"cell_angstrom": [10.5, 10.5, 29.0], "elements": "O O Si O O O O O O Si Si Si Si O O Si O Si O O O Si Si O O Si O O Si O O O O Si O Si Si O O Si O O O O O O O O Si O O O Si O O O O Si Si Si Si O Si Si O O O O O Si O O Hf O O Hf O Hf Hf O O O Hf Hf O O Hf O Hf O Hf O O O Hf O Hf O O O O O Hf O O O O O O O O O O O O O O O O Hf O O Hf Hf O O O Hf O O Hf Hf O O O Hf O O Hf Hf O Hf Hf Hf O O O O Lu Ba Lu O O Ba Lu Lu O O Lu Lu O O O", "tags": "1100100101001000111011101110101010011110011010010110010101100001001110102121212121212111222222121111122122221112111121111112112222112222122121221111111111111111111", "positions_angstrom": [[1.692, 0.818, 11.966], [4.334, 8.413, 9.869], [0.344, 5.976, 6.177], [9.718, 9.804, 5.366], [3.408, 4.621, 9.879], [4.152, 6.838, 7.864], [7.251, 0.693, 5.25], [10.098, 4.565, 10.983], [0.529, 8.757, 7.485], [6.841, 10.063, 11.337], [0.458, 9.596, 8.857], [3.5, 6.407, 6.437], [7.466, 5.111, 10.562], [6.832, 5.11, 6.728], [0.654, 3.058, 7.909], [5.507, 4.121, 6.596], [6.858, 10.283, 9.746], [9.481, 8.685, 11.086], [8.022, 5.632, 9.128], [6.113, 8.684, 7.87], [2.295, 2.138, 9.8], [4.873, 4.016, 9.62], [0.105, 5.912, 11.672], [4.323, 5.068, 5.98], [2.202, 10.027, 16.979], [1.552, 9.708, 11.643], [7.862, 3.521, 10.791], [5.189, 3.599, 8.104], [0.83, 2.067, 9.168], [5.562, 2.706, 5.724], [9.821, 7.134, 10.948], [8.28, 10.356, 7.454], [6.79, 1.05, 11.986], [6.818, 10.139, 8.137], [4.544, 0.043, 5.334], [2.958, 1.75, 11.293], [2.83, 4.81, 11.389], [3.804, 0.396, 10.624], [9.54, 9.32, 9.616], [5.759, 1.071, 5.887], [3.595, 9.379, 7.484], [7.614, 5.993, 11.904], [5.039, 2.666, 10.542], [9.48, 6.137, 7.107], [2.4, 3.302, 11.959], [8.721, 3.647, 7.458], [3.735, 7.748, 5.475], [1.554, 9.314, 10.038], [0.486, 8.895, 5.85], [10.12, 2.138, 10.254], [0.084, 9.27, 12.135], [1.92, 6.02, 6.655], [4.563, 8.34, 8.288], [9.484, 2.628, 12.797], [1.916, 9.595, 5.406], [5.854, 5.093, 10.318], [0.292, 7.362, 5.281], [4.124, 9.409, 11.1], [5.627, 2.198, 11.997], [8.717, 0.44, 5.982], [3.476, 9.358, 5.856], [0.119, 4.393, 5.699], [10.071, 3.192, 6.693], [9.388, 3.145, 11.28], [9.642, 1.796, 5.98], [0.574, 0.648, 8.481], [2.927, 8.966, 12.149], [4.175, 1.697, 12.636], [6.109, 3.36, 12.995], [8.234, 5.179, 7.595], [8.076, 9.108, 11.795], [5.866, 0.78, 7.484], [6.124, 5.784, 21.37], [9.488, 3.046, 18.846], [4.375, 6.897, 21.079], [9.578, 6.61, 17.474], [6.123, 4.411, 22.842], [4.405, 4.223, 18.751], [0.876, 3.12, 22.47], [0.885, 2.277, 17.489], [2.626, 4.411, 22.841], [6.173, 1.739, 15.203], [7.875, 8.37, 22.466], [2.778, 1.659, 17.293], [0.878, 9.626, 20.884], [0.675, 7.902, 17.861], [7.777, 4.236, 18.714], [9.68, 0.248, 19.27], [2.624, 5.784, 21.368], [2.624, 9.661, 22.842], [9.625, 0.537, 21.366], [9.625, 4.414, 22.843], [2.625, 1.97, 22.897], [6.125, 7.22, 22.895], [1.033, 9.717, 18.709], [0.876, 4.375, 20.886], [0.746, 8.921, 15.791], [9.626, 5.547, 19.228], [6.129, 2.939, 18.889], [2.478, 2.211, 15.207], [4.871, 4.936, 14.971], [7.873, 4.375, 20.887], [7.875, 3.12, 22.47], [7.867, 5.567, 17.162], [9.625, 1.972, 22.894], [2.624, 7.22, 22.893], [4.375, 1.649, 21.08], [9.625, 7.223, 22.894], [7.754, 0.399, 17.222], [7.678, 5.018, 14.52], [2.722, 3.065, 18.85], [7.873, 9.625, 20.882], [6.095, 0.016, 19.171], [8.306, 7.98, 18.186], [4.544, 0.372, 17.091], [2.683, 0.461, 19.192], [7.874, 6.9, 21.079], [2.548, 5.562, 19.277], [6.086, 5.482, 19.206], [6.161, 1.658, 17.29], [2.703, 8.39, 19.164], [4.435, 2.911, 16.968], [9.479, 1.642, 17.271], [6.124, 0.534, 21.37], [-0.264, 10.172, 17.006], [4.636, 8.052, 17.374], [9.624, 9.663, 22.836], [0.876, 8.37, 22.466], [4.374, 9.622, 20.885], [0.876, 1.652, 21.079], [7.987, 9.723, 18.799], [0.856, 4.021, 18.773], [4.376, 4.373, 20.884], [6.126, 1.97, 22.896], [6.126, 9.661, 22.841], [4.375, 8.368, 22.468], [5.52, 9.314, 11.938], [7.875, 1.651, 21.078], [2.624, 0.534, 21.37], [2.69, 6.959, 17.759], [0.874, 6.9, 21.078], [4.267, 9.578, 18.674], [9.624, 5.786, 21.37], [4.376, 3.119, 22.468], [7.811, 2.954, 16.905], [4.048, 5.529, 17.266], [9.739, 2.012, 15.3], [-0.112, 5.974, 13.25], [5.917, 6.263, 16.384], [1.931, 5.272, 14.755], [0.801, 1.595, 13.97], [1.224, 10.096, 14.315], [0.841, 5.304, 17.184], [4.25, 9.3, 14.889], [7.927, 2.948, 14.564], [8.467, 6.784, 13.942], [3.822, 5.4, 12.485], [2.312, 7.551, 15.74], [4.5, 2.9, 14.718], [5.782, 5.594, 13.185], [1.671, 5.942, 11.295], [6.289, 7.344, 14.51], [9.734, 7.497, 15.547]]}, "run_times": ["melt and quench of 2 cells with the learned potential PET-MAD, 64 runs (163 atoms): 1,997 to 6,034 s each on 4 vCPUs (AMD EPYC, Intel Xeon).", "r²SCAN relaxation, 128 runs (163 atoms): 150 to 2,032 s each on 16 vCPUs (AMD EPYC, Intel Xeon).", "HSE06 single point, 4 runs (163 atoms): 460 to 1,134 s each on 16 vCPUs (AMD EPYC, Intel Xeon)."]}